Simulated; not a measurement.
{"formula": "HfSi", "space_group": "Pnma", "property": "formation and cohesive energy", "units": {"formation energy": "eV per atom", "cohesive energy": "eV per atom"}, "notes": ["The measured volume is a single paper's, mostly at room temperature, and other papers' can differ from it by 1 or 2%.", "These energies are for 0 K, without zero-point motion, and without spin–orbit coupling unless their method names it.", "The starting structure is a measured one from the Crystallography Open Database, with 8 atoms in the primitive cell.", "A method without structure_from relaxed the crystal itself. Its time sums all of its runs on this crystal, with any search of magnetic orders. A method with structure_from starts from that ground state, whose runs its time leaves out, and so does one with relaxed_again_from, which then relaxes the crystal by its own method. Runs on elements and free atoms, which many crystals share, are mostly left out too. Machines differ, so like runs' times can differ severalfold. K-points are counted before symmetry."], "notes_on_several_methods": [{"methods": ["r²SCAN in our DFT code", "r²SCAN in VASP 6.6.1", "r²SCAN+rVV10", "r²SCAN+rVV10, corrected for spin–orbit coupling", "r²SCAN, corrected for spin–orbit coupling"], "note": "In tests, the formation energies of hafnium's oxides and nitrides differed by up to 0.07 eV per atom between programs that used the same functional."}], "calculated": {"learned potentials": [{"method": "MACE-MPA-0 (a learned potential that was trained on PBE), at its own relaxed structure and not DFT's", "program": "UPET 0.3.1; MACE 0.3.16; ASE 3.30", "values": {"formation energy": -0.832}, "vCPU_hours": 0.24, "longest_run": "The learned potentials MACE-MPA-0, PET-MAD, PET-OMat and PET-OMATPES, relaxation in each (36 atoms): 34 s on 4 vCPUs (Intel Xeon)", "time_is_shared_with": ["PET-MAD", "PET-OMATPES", "PET-OMat"]}, {"method": "PET-MAD (a learned potential that was trained on r²SCAN), at its own relaxed structure and not DFT's", "program": "UPET 0.3.1; MACE 0.3.16; ASE 3.30", "values": {"formation energy": -0.86}, "vCPU_hours": 0.24, "longest_run": "The learned potentials MACE-MPA-0, PET-MAD, PET-OMat and PET-OMATPES, relaxation in each (36 atoms): 34 s on 4 vCPUs (Intel Xeon)", "time_is_shared_with": ["PET-OMATPES", "PET-OMat", "MACE-MPA-0"]}, {"method": "PET-OMat (a learned potential that was trained on PBE), at its own relaxed structure and not DFT's", "program": "UPET 0.3.1; MACE 0.3.16; ASE 3.30", "values": {"formation energy": -0.812}, "vCPU_hours": 0.24, "longest_run": "The learned potentials MACE-MPA-0, PET-MAD, PET-OMat and PET-OMATPES, relaxation in each (36 atoms): 34 s on 4 vCPUs (Intel Xeon)", "time_is_shared_with": ["PET-MAD", "PET-OMATPES", "MACE-MPA-0"]}, {"method": "PET-OMATPES (a learned potential that was trained on r²SCAN), at its own relaxed structure and not DFT's", "program": "UPET 0.3.1; MACE 0.3.16; ASE 3.30", "values": {"formation energy": -0.851}, "vCPU_hours": 0.24, "longest_run": "The learned potentials MACE-MPA-0, PET-MAD, PET-OMat and PET-OMATPES, relaxation in each (36 atoms): 34 s on 4 vCPUs (Intel Xeon)", "time_is_shared_with": ["PET-MAD", "PET-OMat", "MACE-MPA-0"]}], "the local density approximation": [{"method": "LDA", "program": "our DFT code", "notes": ["Its PAW files were made for PBE, and in tests two programs' LDA formation energies typically differed by 0.01 eV per atom, and by 0.02 in oxides."], "values": {"formation energy": -0.905}, "volume_above_measured_percent": -4.0, "vCPU_hours": 0.22, "longest_run": "Our DFT code, LDA single point (8 atoms, 660 k-points): 28 s on 4 vCPUs (Intel Xeon)"}], "GGAs": [{"method": "AM05", "program": "VASP 6.6.1", "values": {"formation energy": -0.926}, "volume_above_measured_percent": -1.9}, {"method": "BLYP", "program": "our DFT code", "values": {"formation energy": -0.571}, "volume_above_measured_percent": 5.1, "vCPU_hours": 0.26, "longest_run": "Our DFT code, BLYP single point with band energies (8 atoms, 320 k-points, bands at 10 k-points): 48 s on 4 vCPUs (Intel Xeon)"}, {"method": "PBE", "program": "VASP 6.6.1", "values": {"formation energy": -0.81}, "volume_above_measured_percent": 1.3}, {"method": "PBE", "program": "our DFT code", "values": {"formation energy": -0.812}, "volume_above_measured_percent": 1.2, "vCPU_hours": 0.25, "longest_run": "Our DFT code, PBE single point with band energies (8 atoms, 320 k-points, bands at 290 k-points): 33 s on 4 vCPUs (Intel Xeon)"}, {"method": "PBEsol", "program": "our DFT code", "values": {"formation energy": -0.9}, "volume_above_measured_percent": -1.7, "vCPU_hours": 0.3, "longest_run": "Our DFT code, PBEsol single point with band energies (8 atoms, 360 k-points, bands at 290 k-points): 61 s on 4 vCPUs (Intel Xeon)"}, {"method": "PBEsol", "program": "VASP 6.6.1", "values": {"formation energy": -0.895}, "volume_above_measured_percent": -1.5}, {"method": "revPBE", "program": "our DFT code", "values": {"formation energy": -0.787}, "volume_above_measured_percent": 2.6, "vCPU_hours": 0.29, "longest_run": "Our DFT code, revPBE single point with band energies (8 atoms, 320 k-points, bands at 282 k-points): 33 s on 4 vCPUs (Intel Xeon)"}, {"method": "RPBE", "program": "our DFT code", "values": {"formation energy": -0.777}, "volume_above_measured_percent": 3.1, "vCPU_hours": 0.24, "longest_run": "Our DFT code, RPBE single point with band energies (8 atoms, 320 k-points, bands at 282 k-points): 30 s on 4 vCPUs (Intel Xeon)"}], "GGAs with dispersion forces": [{"method": "BEEF-vdW", "program": "VASP 6.6.1", "values": {"formation energy": -0.792}, "volume_above_measured_percent": 0.7}, {"method": "optB86b-vdW", "program": "VASP 6.6.1", "values": {"formation energy": -0.815}, "volume_above_measured_percent": 0.0}, {"method": "optB88-vdW", "program": "VASP 6.6.1", "values": {"formation energy": -0.727}, "volume_above_measured_percent": 1.3}, {"method": "PBE+D3", "program": "our DFT code", "values": {"formation energy": -0.909}, "volume_above_measured_percent": -1.9, "vCPU_hours": 0.3, "longest_run": "Our DFT code, PBE+D3 single point with band energies (8 atoms, 360 k-points, bands at 290 k-points): 32 s on 4 vCPUs (Intel Xeon)"}, {"method": "rev-vdW-DF2", "program": "VASP 6.6.1", "values": {"formation energy": -0.806}, "volume_above_measured_percent": 0.1}, {"method": "revPBE+D3", "program": "our DFT code", "values": {"formation energy": -0.968}, "volume_above_measured_percent": -3.1, "vCPU_hours": 0.33, "longest_run": "Our DFT code, revPBE+D3 single point with band energies (8 atoms, 360 k-points, bands at 290 k-points): 33 s on 4 vCPUs (Intel Xeon)"}, {"method": "rVV10", "program": "VASP 6.6.1", "values": {"formation energy": -0.692}, "volume_above_measured_percent": 2.1}, {"method": "vdW-DF-cx", "program": "VASP 6.6.1", "values": {"formation energy": -0.86}, "volume_above_measured_percent": -0.8}, {"method": "vdW-DF2", "program": "VASP 6.6.1", "values": {"formation energy": -0.479}, "volume_above_measured_percent": 6.1}, {"method": "vdW-DF3-opt2", "program": "VASP 6.6.1", "values": {"formation energy": -0.814}, "volume_above_measured_percent": -0.2}, {"method": "BEEF-vdW, with its ensemble's spread", "program": "VASP 6.6.1", "relaxed_again_from": "r²SCAN", "uncertainty_of_the_calculation": {"formation energy": 0.19}, "values": {"formation energy": -0.792}}], "meta-GGAs": [{"method": "LAK", "program": "VASP 6.6.1", "values": {"formation energy": -0.775}, "volume_above_measured_percent": 1.8}, {"method": "MS2", "program": "VASP 6.6.1", "values": {"formation energy": -0.736}, "volume_above_measured_percent": -1.6}, {"method": "OFR2", "program": "VASP 6.6.1", "notes": ["In our tests this functional took one or more elements, which it isn't run on, to energies that seem too low by over 0.1 eV per atom. A compound could do the same."], "values": {"formation energy": -0.796}, "volume_above_measured_percent": -1.2}, {"method": "revTPSS", "program": "VASP 6.6.1", "notes": ["In our tests this functional took one or more elements, which it isn't run on, to energies that seem too low by over 0.1 eV per atom. A compound could do the same."], "values": {"formation energy": -0.954}, "volume_above_measured_percent": -1.6}, {"method": "r²SCAN", "program": "our DFT code", "values": {"formation energy": -0.857, "cohesive energy": 6.37}, "volume_above_measured_percent": -0.2, "vCPU_hours": 0.33, "longest_run": "Our DFT code, r²SCAN single point (8 atoms, 240 k-points, spin-polarised, light settings): 18 s on 4 vCPUs (AMD EPYC)"}, {"method": "r²SCAN", "program": "VASP 6.6.1", "values": {"formation energy": -0.861, "cohesive energy": 6.41}, "volume_above_measured_percent": -0.3}, {"method": "r²SCAN", "program": "ABINIT 10.8.3", "values": {"formation energy": -0.854}, "volume_above_measured_percent": -0.1}, {"method": "r²SCAN+D3", "program": "our DFT code", "values": {"formation energy": -0.905}, "volume_above_measured_percent": -1.6, "vCPU_hours": 0.34, "longest_run": "Our DFT code, r²SCAN+D3 single point (8 atoms, 630 k-points): 25 s on 4 vCPUs (Intel Xeon)"}, {"method": "r²SCAN+D4", "program": "our DFT code", "values": {"formation energy": -0.875}, "volume_above_measured_percent": -0.8, "vCPU_hours": 0.35, "longest_run": "Our DFT code, r²SCAN+D4 single point (8 atoms, 240 k-points, spin-polarised, light settings): 30 s on 4 vCPUs (Intel Xeon)"}, {"method": "r²SCAN+rVV10", "program": "our DFT code", "values": {"formation energy": -0.882, "cohesive energy": 6.63}, "volume_above_measured_percent": -0.9, "vCPU_hours": 0.38, "longest_run": "Our DFT code, r²SCAN+rVV10 single point (8 atoms, 240 k-points, spin-polarised, light settings): 46 s on 4 vCPUs (Intel Xeon)"}, {"method": "r²SCAN-L", "program": "VASP 6.6.1", "notes": ["In our tests this functional took one or more elements, which it isn't run on, to energies that seem too low by over 0.1 eV per atom. A compound could do the same."], "values": {"formation energy": -0.727}, "volume_above_measured_percent": 0.2}, {"method": "SCAN", "program": "VASP 6.6.1", "values": {"formation energy": -0.796}, "volume_above_measured_percent": -1.5}, {"method": "r²SCAN+rVV10, corrected for spin–orbit coupling", "program": "our DFT code", "structure_from": "r²SCAN+rVV10", "spin_orbit_shift_from": {"formation energy": "r²SCAN+rVV10+SOC in our DFT code", "cohesive energy": "r²SCAN+rVV10+SOC in our DFT code"}, "values": {"formation energy": -0.887}, "vCPU_hours": 0.41, "longest_run": "Our DFT code, r²SCAN+rVV10+SOC single point with density of states (8 atoms, 192 k-points, 1,536-point k-mesh for the density of states): 79 s on 16 vCPUs (AMD EPYC)"}, {"method": "r²SCAN, corrected for spin–orbit coupling", "program": "our DFT code", "structure_from": "r²SCAN", "spin_orbit_shift_from": {"formation energy": "r²SCAN+SOC in our DFT code", "cohesive energy": "r²SCAN+SOC in our DFT code"}, "values": {"formation energy": -0.862}, "vCPU_hours": 0.68, "longest_run": "Our DFT code, r²SCAN+SOC single point with density of states (8 atoms, 192 k-points, 1,536-point k-mesh for the density of states): 2.3 min on 16 vCPUs (Intel Xeon)"}], "hybrid functionals": [{"method": "B3LYP", "program": "our DFT code", "values": {"formation energy": -0.652}, "volume_above_measured_percent": 2.9, "vCPU_hours": 1.6, "longest_run": "Our DFT code, B3LYP relaxation (8 atoms, 108 k-points, 6 steps): 5.1 min on 16 vCPUs (AMD EPYC)"}, {"method": "HSE06", "program": "our DFT code", "values": {"formation energy": -0.881}, "volume_above_measured_percent": 0.1, "vCPU_hours": 1.2, "longest_run": "Our DFT code, HSE06 relaxation (8 atoms, 108 k-points, 5 steps): 3.2 min on 16 vCPUs (AMD EPYC)"}, {"method": "HSE06", "program": "VASP 6.6.1", "values": {"formation energy": -0.866}, "volume_above_measured_percent": -0.7}, {"method": "HSE06+D3", "program": "our DFT code", "values": {"formation energy": -1.017}, "volume_above_measured_percent": -3.9, "vCPU_hours": 4.2, "longest_run": "Our DFT code, HSE06+D3 relaxation (8 atoms, 108 k-points, 7 steps): 15 min on 16 vCPUs (Intel Xeon)"}, {"method": "HSEsol", "program": "our DFT code", "values": {"formation energy": -0.936}, "volume_above_measured_percent": -1.9, "vCPU_hours": 1.1, "longest_run": "Our DFT code, HSEsol relaxation (8 atoms, 108 k-points, 6 steps): 3.4 min on 16 vCPUs (AMD EPYC)"}, {"method": "PBE0", "program": "our DFT code", "values": {"formation energy": -0.882}, "volume_above_measured_percent": -0.1, "vCPU_hours": 0.96, "longest_run": "Our DFT code, PBE0 relaxation (8 atoms, 108 k-points, 5 steps): 2.7 min on 16 vCPUs (AMD EPYC)"}, {"method": "r²SCAN0", "program": "our DFT code", "values": {"formation energy": -0.916}, "volume_above_measured_percent": -0.8, "vCPU_hours": 0.95, "longest_run": "Our DFT code, r²SCAN0 relaxation (8 atoms, 108 k-points, 4 steps): 2.8 min on 16 vCPUs (AMD EPYC)"}, {"method": "r²SCANh", "program": "our DFT code", "values": {"formation energy": -0.883}, "volume_above_measured_percent": -0.5, "vCPU_hours": 0.73, "longest_run": "Our DFT code, r²SCANh relaxation (8 atoms, 108 k-points, 4 steps): 2.0 min on 16 vCPUs (AMD EPYC)"}, {"method": "HSE06, corrected for spin–orbit coupling", "program": "our DFT code", "structure_from": "HSE06", "spin_orbit_shift_from": {"formation energy": "r²SCAN+SOC in our DFT code"}, "values": {"formation energy": -0.885}, "vCPU_hours": 0.67, "longest_run": "Our DFT code, r²SCAN+SOC single point with density of states (8 atoms, 192 k-points, 1,536-point k-mesh for the density of states): 2.3 min on 16 vCPUs (Intel Xeon)"}], "the RPA": [{"method": "RPA", "program": "VASP 6.6.1", "structure_from": "r²SCAN", "uncertainty_of_the_calculation": {"formation energy": 0.03, "cohesive energy": 0.14}, "notes": ["The RPA's orbitals, r²SCAN's and not PBEsol's, were chosen here partly because they matched measured energies and volumes slightly better, in tests that may have included this crystal."], "values": {"formation energy": -0.74, "cohesive energy": 6.15}}]}, "without_a_value": [{"methods": ["AFQMC on cohesion, on r²SCAN in our DFT code"], "why": "Our set-up doesn't run it: AFQMC isn't set up for Hf, for want of an atomic dataset with which its Hartree–Fock and RPA parts are known to be sound."}, {"methods": ["diffusion Monte Carlo on cohesion, on r²SCAN in our DFT code"], "why": "Our set-up doesn't run it: This tool has no energy for a free atom of Hf."}]}